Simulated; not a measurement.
{"formula": "Pt2CuZn5", "space_group": "I4/mmm", "property": "plasma frequency and Fermi velocity", "method": {"name": "r²SCAN", "program": "The DFT code and BoltzTraP2 26.3.1", "known_error": "In our tests on 28 metals, its plasma frequencies missed the measured ones by 13% in the median and were mostly too high, most of all in the magnets Fe and FeSn, at 1.7 and 2.6 times the measured."}, "notes": ["BoltzTraP2 interpolated the bands from 444 irreducible k-points. The sums over the Fermi surface are at 300 K, without spin–orbit coupling. The plasma frequency is Drude's, unscreened. All electrons are taken to have one mean free path λ, which isn't calculated. Correlations that make electrons heavier are left out."], "structure": {"cell": {"a": 4.453, "c": 11.119}, "sites": [["Pt", "4e", 0, 0, 0.2511], ["Cu", "2a", 0, 0, 0], ["Zn", "2b", 0, 0, 0.5], ["Zn", "8g", 0, 0.5, 0.1228]], "relaxed_in": "r²SCAN", "starting_structure": "a calculated one from the Alexandria database"}, "values": {"plasma_frequency_eV": 7.73, "rms_fermi_velocity_1e5_m_per_s": 10.3, "resistivity_times_mean_free_path_1e-16_ohm_m2": 8.72, "lowest_plasma_frequency_eV": 6.97, "highest_plasma_frequency_eV": 8.09, "resistivity_times_mean_free_path_along_best_axis_1e-16_ohm_m2": 7.99, "resistivity_times_mean_free_path_along_worst_axis_1e-16_ohm_m2": 10.7}, "ground_state": {"method": "r²SCAN", "program": "dft", "energy_above_hull_meV_per_atom": 101, "magnetic_order": "none"}, "notes_on_the_results": {"notes": ["The plasma frequency is 8.09 eV in the ab plane and 6.97 along c, with a root mean square of 7.73. On their own k-mesh, these sums have 0.30 states per eV and atom at the Fermi level.", "The resistivity times λ is 7.99 × 10⁻¹⁶ Ω m² in the ab plane and 10.7 along c, with a harmonic mean of 8.72."]}, "run_times": {"this_property": ["r²SCAN single point with band energies, 2 runs (8 atoms, 400 k-points): 15 s (bands at 89 k-points) and 34 s (bands at 180 k-points) on 4 vCPUs (Intel Xeon).", "r²SCAN single point with band energies, 3 runs (8 atoms, 400 k-points): from 9 s to 17 s (both of those: bands at 320 k-points) on 16 vCPUs, summing to 38 s.", "BoltzTraP2, band interpolation and Boltzmann transport, 3 runs (8 atoms, 5 bands): from 10 s (89 irreducible k-points) to 10 s (444 irreducible k-points) on 4 vCPUs (AMD EPYC), summing to 30 s.", "Together these used 15 vCPU-minutes."]}}